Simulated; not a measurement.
{"formula": "K2CoSe2", "space_group": "Ibam", "property": "magnetic ordering temperature, exchange couplings and magnons", "method": {"name": "r²SCAN linear response, with a classical Monte Carlo", "program": "The DFT code and UppASD 6.0.2"}, "notes": ["The spins are turned slightly, with all the electrons free to relax, and the energy is mapped on E = −Σ J e·e over pairs of unit vectors, so a positive J favours parallel spins.", "The magnons are from linear spin-wave theory without anisotropy.", "The Curie–Weiss temperature is much rougher than an ordering temperature, and can have the wrong sign where couplings compete.", "A coupling's neighbours are the number of such pairs that an atom of its first site has, on average.", "With the same couplings, quantum spins S would have mean-field and Curie–Weiss temperatures (S + 1)/S times as large as these classical ones.", "The remaining notes are on the crystal's structure and ground state.", "Without a U, the gap in r²SCAN+rVV10 of a compound with moments on an open d shell can be several times too narrow.", "r²SCAN+rVV10 can choose the wrong magnetic order, or give one to a crystal that really has none."], "caution": "Some of these results are doubtful; see the notes after them.", "structure": {"cell": {"a": 6.852, "b": 13.048, "c": 6.302}, "sites": [["K", "8j", 0.1692, 0.3551, 0], ["Co", "4a", 0, 0, 0.25], ["Se", "8j", 0.1871, 0.1033, 0]], "relaxed_in": "r²SCAN+rVV10", "starting_structure": "a calculated one from the Materials Project"}, "values": {"neel_temperature_K": null, "mean_field_temperature_K": 382, "curie_weiss_temperature_K": -371, "model_keeps_the_order": true, "magnon_bandwidth_meV": 72, "fastest_magnon_speed_km_per_s": 35, "slowest_magnon_speed_km_per_s": 1.7, "mean_spins_with_what_they_induce_μB": {"Co": 2.8}, "chief_couplings": [{"pair": "Co–Co", "distance_Å": 3.15, "neighbours": 2, "spins": "opposed", "J_meV": -48.0}, {"pair": "Co–Co", "distance_Å": 6.3, "neighbours": 2, "spins": "parallel", "J_meV": 1.0}, {"pair": "Co–Co", "distance_Å": 9.7, "neighbours": 4, "spins": "opposed", "J_meV": -0.22}, {"pair": "Co–Co", "distance_Å": 9.7, "neighbours": 4, "spins": "opposed", "J_meV": 0.0}]}, "ground_state": {"method": "r²SCAN+rVV10", "program": "dft", "energy_above_hull_meV_per_atom": 0, "magnetic_order": "antiferromagnetic"}, "notes_on_the_results": {"notes": ["In this calculation it is an insulator.", "All of one atom's couplings add up to: Co +98.8 meV. In such a sum each counts as positive where it favours this order. The model fades them out between 7 and 14 Å, and each sum is of the faded ones, though the chief couplings are given whole. In the model, parallel spins lie 97 meV per spin above this order, with the structure held.", "In the model this order is stable against every small turn, so no spiral, canting or other order lies lower.", "In a classical Monte Carlo (UppASD) it orders at 42 K, against 382 K in mean field. Its couplings of over a twentieth of the strongest join the spins only into chains. The Monte Carlo's figure then rests on what little holds the order together, and on the shape of the sample that was simulated, so it isn't given as a value. Whether and where the real crystal orders would also depend on quantum fluctuations and on the anisotropy, which is left out.", "The response is on a k-mesh of 75 points, with a smearing of 0.05 eV."]}, "run_times": {"this_property": ["r²SCAN single point (10 atoms, 48 k-points, spin-polarised, light settings): 17 s on 4 vCPUs (AMD EPYC).", "r²SCAN single point with exchange couplings (10 atoms, 75 k-points, spin-polarised): 2.3 min on 16 vCPUs (Intel Xeon).", "UppASD, classical Heisenberg Monte Carlo temperature scan with the model's ground state and spin waves (2 spins and 78 couplings per cell, supercells of some thousands of spins): 2.9 min on 2 vCPUs (AMD EPYC).", "Together these used 43 vCPU-minutes."]}}